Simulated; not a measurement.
{"formula": "GdLuSb2", "space_group": "R-3m", "property": "magnetic ground state among collinear orders", "method": {"name": "r²SCAN+rVV10", "program": "dft", "known_error": "On compounds whose moments are Gd's in our tests, it told rightly whether a magnet has a net moment or is an antiferromagnet in 74 of 88, and gave a net moment to 14 of the 68 antiferromagnets. Its competing phases and elements may have used any of our builds. Put on one zero, their energies agreed within 0.13 meV per atom in nine of ten, but about one magnetic run in fifty ended in another state."}, "notes": ["The moments are spins alone, and a site's is that within a sphere whose radius is about 0.4 of its atom's shortest bond.", "The values with spin–orbit coupling rest on a further run, with no atom moved and the spins started along c. All the others leave it out."], "caution": "Some of these results are doubtful; see the notes after them.", "structure": {"cell": {"a": 4.342, "c": 21.277}, "sites": [["Gd", "3a", 0, 0, 0], ["Lu", "3b", 0, 0, 0.5], ["Sb", "6c", 0, 0, 0.2472]], "relaxed_in": "r²SCAN+rVV10", "starting_structure": "a calculated one from the Alexandria database"}, "values": {"magnetic_order": "antiferromagnetic", "kind_of_order_is_decided_in_this_method": false, "net_moment_μB_per_formula_unit": 0.0, "site_moments_μB": {"Gd": [7.07, -7.07], "Sb": [0.04, -0.04]}, "with_spin_orbit": {"sizes_of_spin_moments_μB": {"Gd": 7.04}}, "without_it_on_the_same_k_points": {"sizes_of_spin_moments_μB": {"Gd": 7.07}}, "list_of_orders": [{"order": "the ground state's order (spins opposed in none of the Gd–Gd pairs at 4.34 Å and all at 7.52 Å)", "energy_meV_per_magnetic_atom": -1.6}, {"order": "parallel spins", "energy_meV_per_magnetic_atom": 0}, {"order": "spins opposed in 2/3 of the Gd–Gd pairs at 4.34 Å and 1/3 at 7.52 Å", "energy_meV_per_magnetic_atom": 0.1}, {"order": "spins opposed in 2/3 of the Gd–Gd pairs at 4.34 Å and 2/3 at 7.52 Å", "energy_meV_per_magnetic_atom": 0.8}]}, "ground_state": {"method": "r²SCAN+rVV10", "program": "dft", "energy_above_hull_meV_per_atom": 2}, "notes_on_the_results": {"notes": ["By their coarse meshes of k-points, the list's energies can be several meV off.", "The magnetic order is undecided, since the lowest states are too close to rank with confidence. One of them has a net moment of 7.0 μB per formula unit, and the values are for another. Spins are parallel out to 4.34 Å, and opposed in half of the Gd–Gd pairs at 7.52 Å and in half at 8.68 Å. The spins form alternating (001) layers, 7.1 Å apart.", "This is the lowest state found from four collinear starts. The list's distances and energies, per Gd, are from rougher runs with fewer k-points, on the structure relaxed from parallel spins. With the full k-points, and relaxed only where that promised a gain, this state lies 0.6 meV per Gd below parallel spins. Relaxing this order promised next to no gain, so its structure is the one to which the parallel start relaxed.", "r²SCAN+rVV10 can choose the wrong magnetic order in a metal."]}}